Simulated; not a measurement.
{"material": "I-4 Ni₃P(110) on I4/mcm CoSn₂(101)", "family": "joints between two conductors", "design": {"substrate": "CoSn2", "film": "Ni3P", "fit": 1}, "method": "One abrupt interface between two stoichiometric slabs in vacuum, at 0 K, with the film strained to the substrate. Indices are on the axes of each space group's standard setting. Each crystal was relaxed beforehand in r²SCAN+rVV10 in VASP. The learned potential PET-MAD ranked its faces and endings, and with D3 chose the arrangement, and but for magnetic metals and some other magnets set the film's thinning and inner displacements and each slab's far face, which DFT holds as they are. r²SCAN+rVV10 in our DFT code (PAW, 480 eV, dipole correction) relaxed up to 6 Å on each side of the interface, and the same atoms of each slab alone, for up to three pairs of endings. The values are those of the pair with the highest work of separation less the cost of its two cuts, which is the potential's less what the bare slabs gain in DFT.", "check_against_measurements": {"summary": "The works were compared with published values for 30 pairs. The 6 pairs of solid elements, whose values rest on estimated surface energies, were 0.27 J/m² off (root mean square), but the 24 of a metal on a carbide, nitride or boride, mostly measured as liquid drops and then raised by 28% (the median by which the solid metals' calculated surface energies exceed their liquids' measured surface tensions), were 1.3 J/m² too high on average, and their differences hardly beat predicting none (1.15 against 1.26 J/m²). The work functions of 41 faces, nearly all of elements, were 0.31 eV off, and 0.11 eV too low on average. Works between other compounds, and the distance, are unchecked. About a fifth of the library was added after this comparison: most of its magnets, ordered alloys and semimetals, every crystal of over 24 atoms, and those with Pr, Nd or a noble gas.", "properties": {"work of separation": {"bar": "missed, with an error in a change of 1.18 J/m², against a bar of 0.45 and 1.44 for predicting no change", "least_change_taken_as_resolved": "1.45 J/m²"}, "contact potential": {"bar": "missed, with an error in a change of 0.41 eV, against a bar of 0.30 and 0.82 for predicting no change", "least_change_taken_as_resolved": "0.45 eV"}}}, "warnings": ["Nothing tests how far the two crystals would react in time, or whether this interface could be grown. Other faces, endings or oxygen contents can give very different values."], "substrate": {"formula": "CoSn2", "space_group": "I4/mcm", "lattice_lengths_A": [6.29, 6.29, 5.416], "face": "(101)", "cells_in_the_ending": 1, "outer_planes_before_relaxing": "Sn, Co at 0.3 Å, Sn at 0.7 Å, Sn at 2.1 Å", "on_the_relaxed_bare_face": "each element's outermost atom lies at a depth of 0.0 Å for Sn and 0.5 Å for Co", "bare_work_function_eV": 4.43}, "film": {"formula": "Ni3P", "space_group": "I-4", "lattice_lengths_A": [8.844, 8.844, 4.317], "face": "(110)", "cells_in_the_ending": 1, "outer_planes_before_relaxing": "Ni₂, NiP at 0.4 Å, P at 1.0 Å, Ni at 1.3 Å", "on_the_relaxed_bare_face": "each element's outermost atom lies at a depth of 0.0 Å for Ni and 0.2 Å for P", "note": "The lattice lengths are the unstrained crystal's, and the bare levels the strained film's.", "bare_work_function_eV": 4.88}, "fit": "4 cells of Ni₃P(110) on 4 of CoSn₂(101), with [001] along [10-1], in 104.4 Å² and 200 atoms; the film is strained by +0.6% and −3.9% in the plane and +2.3% along its normal", "values": {"work_of_separation_J_per_m2": 2.0, "shortest_distance_across_A": 2.25, "contact_potential_eV": 0.46}, "standard_errors": {}, "definitions": {"work_of_separation_J_per_m2": "The energy to part the interface into two relaxed slabs, with the film still strained.", "shortest_distance_across_A": "The shortest distance between an atom of the substrate and one of the film.", "contact_potential_eV": "The film's work function less the substrate's, on the bare faces that join."}, "search": ["the learned potential PET-MAD, with D3's dispersion, relaxed 32 placings, and has a work of separation of 2.19 J/m² for this one", "CoSn₂ ends, before relaxing and in one cell of its face, in Sn, Co at 0.3 Å, Sn at 0.7 Å, Sn at 2.1 Å", "Ni₃P ends, before relaxing and in one cell of its face, in Ni₂, NiP at 0.4 Å, P at 1.0 Å, Ni at 1.3 Å"], "other_endings": [], "bonding": "shortest distance across 2.25 Å (P–Co, the film's atom first); contacts within 1.17 times their covalent radii and 0.7 Å of both atoms' shortest: P–Co 1.0 per nm² at 2.25 Å, Ni–Sn 20.1 per nm² at 2.43–3.04 Å, Ni–Co 6.7 per nm² at 2.56–2.91 Å, P–Sn 1.9 per nm² at 2.82–2.84 Å", "structure": {"cell_A": [[6.615, 5.013, 0.0], [-7.598, 10.026, 0.0], [0.0, 0.0, 38.4]], "symbols": "Sn Co Sn Sn Co Sn Sn Co Sn Sn Co Sn Sn Co Sn Sn Co Sn Sn Co Sn Sn Co Sn Sn Co Sn Sn Co Sn Sn Co Sn Sn Co Sn Sn Co Sn Sn Co Sn Sn Co Sn Sn Co Sn Sn Co Sn Sn Co Sn Sn Co Sn Sn Co Sn Sn Co Sn Sn Co Sn Sn Co Sn Sn Co Sn Ni Ni P Ni P Ni Ni Ni Ni Ni Ni P Ni P Ni Ni Ni Ni P Ni P Ni Ni Ni Ni Ni Ni P Ni P Ni Ni Ni Ni P Ni P Ni Ni Ni Ni Ni Ni P Ni P Ni Ni Ni Ni P Ni P Ni Ni Ni Ni Ni Ni P Ni P Ni Ni Ni Ni P Ni P Ni Ni Ni Ni Ni Ni P Ni P Ni Ni Ni Ni P Ni P Ni Ni Ni Ni Ni Ni P Ni P Ni Ni Ni Ni P Ni P Ni Ni Ni Ni Ni Ni P Ni P Ni Ni Ni Ni P Ni P Ni Ni Ni Ni Ni Ni P Ni P Ni Ni", "substrate_atoms": 72, "positions_from_the_learned_potential_A": [[-0.02, 5.58, 7.32], [-2.61, 5.84, 7.88], [-1.5, 8.3, 7.8], [1.18, 7.56, 9.3], [2.51, 9.81, 9.78], [-1.47, 5.44, 10.08], [-1.48, 8.08, 11.38], [1.12, 8.74, 11.78], [1.07, 6.08, 12.08], [-1.63, 5.34, 13.46], [-0.27, 7.69, 13.79], [2.33, 8.35, 14.13], [0.89, 5.95, 15.36], [-1.72, 6.67, 15.78], [-0.3, 8.97, 16.31], [2.23, 8.09, 17.67], [-3.09, 5.55, 17.9], [-0.54, 6.16, 18.01], [1.39, 10.6, 7.32], [-1.21, 10.85, 7.88], [-0.1, 13.31, 7.8], [-4.03, 7.56, 9.3], [-2.7, 9.81, 9.78], [-0.06, 10.45, 10.08], [-0.07, 13.09, 11.38], [-4.09, 8.74, 11.78], [-4.14, 6.08, 12.08], [-0.21, 10.36, 13.47], [-5.47, 7.68, 13.81], [-2.86, 8.38, 14.13], [-4.22, 5.97, 15.44], [-0.27, 11.62, 15.8], [-5.52, 8.96, 16.23], [-2.97, 8.35, 17.63], [-1.6, 10.73, 18.05], [1.07, 11.3, 18.07], [-3.82, 10.6, 7.32], [-6.41, 10.85, 7.88], [2.3, 3.28, 7.8], [-2.62, 12.57, 9.3], [6.31, 4.8, 9.78], [-5.27, 10.45, 10.08], [2.32, 3.07, 11.38], [4.92, 3.73, 11.78], [-2.73, 11.09, 12.08], [-5.41, 10.34, 13.43], [-4.07, 12.69, 13.74], [-1.47, 13.38, 14.14], [-2.84, 10.99, 15.52], [-5.45, 11.57, 15.69], [3.28, 3.86, 16.07], [-1.52, 13.23, 17.58], [0.56, 0.58, 17.71], [-4.55, 11.46, 18.12], [5.18, 5.58, 7.32], [2.59, 5.84, 7.88], [3.7, 8.3, 7.8], [-0.23, 2.55, 9.3], [1.1, 4.8, 9.78], [3.74, 5.44, 10.08], [3.73, 8.08, 11.38], [-0.29, 3.73, 11.78], [-0.34, 1.07, 12.08], [3.6, 5.36, 13.43], [-1.7, 2.67, 13.77], [0.89, 3.3, 14.11], [-0.54, 0.99, 15.49], [3.51, 6.63, 15.78], [-1.83, 3.88, 16.26], [0.52, 3.14, 18.02], [1.95, 5.44, 17.58], [4.36, 5.56, 18.27], [-2.61, 5.46, 31.08], [-4.83, 6.85, 31.06], [1.94, 9.75, 30.9], [-5.44, 9.31, 30.78], [-3.44, 10.1, 30.44], [-3.19, 7.98, 29.93], [-1.59, 5.95, 28.95], [-4.01, 5.75, 28.93], [-5.43, 7.64, 28.59], [-4.55, 9.9, 28.45], [-2.97, 7.75, 27.57], [2.39, 9.47, 27.22], [-2.31, 5.35, 26.59], [-3.18, 9.72, 26.68], [-4.49, 6.44, 26.27], [-5.22, 8.97, 26.22], [2.3, 9.35, 24.91], [-3.23, 8.21, 24.91], [-3.04, 6.08, 24.47], [-3.66, 10.62, 24.53], [-5.07, 9.02, 23.9], [-4.88, 6.85, 23.6], [-3.21, 4.69, 22.71], [-2.3, 6.98, 22.59], [-3.71, 8.86, 22.22], [-6.21, 8.64, 22.09], [-4.59, 6.43, 21.29], [-2.57, 5.63, 20.83], [2.72, 9.06, 20.04], [-4.81, 8.41, 20.37], [-2.83, 7.58, 19.99], [-3.45, 10.04, 19.83], [-1.45, 14.23, 31.08], [3.93, 5.59, 31.06], [4.09, 3.48, 30.9], [3.33, 8.05, 30.78], [-1.3, 3.83, 30.44], [-1.04, 1.72, 29.93], [-7.05, 9.71, 28.95], [4.75, 4.49, 28.93], [3.33, 6.39, 28.59], [-2.4, 3.64, 28.45], [-0.82, 1.49, 27.57], [-3.06, 13.23, 27.22], [-1.15, 14.12, 26.59], [-1.04, 3.45, 26.68], [4.27, 5.19, 26.27], [3.54, 7.71, 26.22], [-3.12, 13.11, 24.9], [-1.08, 1.92, 24.91], [5.73, 4.83, 24.44], [-1.53, 4.33, 24.55], [3.7, 7.76, 23.92], [3.93, 5.59, 23.51], [-2.06, 13.48, 22.64], [-0.14, 0.72, 22.56], [-1.51, 2.59, 22.26], [2.58, 7.44, 22.08], [4.17, 5.2, 21.08], [-1.36, 14.48, 20.77], [-2.73, 12.77, 20.03], [4.05, 7.34, 20.42], [-0.61, 1.52, 19.88], [-1.32, 4.1, 19.83], [0.7, 7.96, 31.08], [-1.53, 9.35, 31.06], [-1.37, 7.24, 30.9], [-2.13, 11.81, 30.78], [-0.13, 12.6, 30.44], [0.12, 10.49, 29.93], [1.71, 8.46, 28.95], [-0.71, 8.25, 28.93], [-2.12, 10.15, 28.59], [-1.24, 12.41, 28.45], [0.34, 10.26, 27.57], [-0.91, 6.96, 27.22], [1.0, 7.85, 26.59], [0.13, 12.22, 26.68], [-1.18, 8.95, 26.27], [-1.91, 11.47, 26.22], [-1.02, 6.83, 24.92], [0.07, 10.73, 24.91], [0.26, 8.59, 24.51], [-0.38, 13.13, 24.52], [-1.77, 11.53, 23.88], [-1.56, 9.35, 23.59], [0.12, 7.21, 22.76], [0.98, 9.53, 22.64], [-0.43, 11.39, 22.19], [-2.9, 11.15, 22.03], [-1.3, 8.92, 21.25], [0.79, 8.19, 20.88], [-0.56, 6.54, 20.41], [-1.52, 10.9, 20.3], [0.45, 10.16, 20.11], [-0.23, 12.74, 19.84], [-4.76, 11.72, 31.08], [0.62, 3.09, 31.06], [0.78, 0.98, 30.9], [0.02, 5.55, 30.78], [2.01, 6.34, 30.44], [2.26, 4.23, 29.93], [-3.74, 12.22, 28.95], [1.44, 1.99, 28.93], [0.02, 3.88, 28.59], [0.91, 6.14, 28.45], [2.49, 3.99, 27.57], [-6.37, 10.72, 27.22], [-4.45, 11.61, 26.59], [2.27, 5.96, 26.68], [0.96, 2.68, 26.27], [0.23, 5.21, 26.22], [-6.46, 10.6, 24.9], [2.25, 4.45, 24.91], [2.43, 2.32, 24.49], [1.81, 6.85, 24.55], [0.39, 5.25, 23.96], [0.61, 3.07, 23.6], [-5.34, 10.97, 22.69], [3.15, 3.27, 22.63], [1.79, 5.17, 22.29], [-0.72, 4.84, 22.16], [0.94, 2.74, 21.24], [-4.65, 12.01, 20.87], [-6.0, 10.29, 20.14], [0.76, 4.74, 20.46], [2.59, 3.88, 19.61], [1.98, 6.5, 19.89]], "relaxed_positions_A": [[-0.02, 5.58, 7.32], [-2.61, 5.84, 7.88], [-1.5, 8.3, 7.8], [1.18, 7.56, 9.3], [2.51, 9.81, 9.78], [-1.47, 5.44, 10.08], [-1.48, 8.08, 11.38], [1.12, 8.74, 11.78], [1.07, 6.08, 12.08], [-1.62, 5.34, 13.48], [-0.26, 7.69, 13.81], [2.34, 8.35, 14.15], [0.89, 5.95, 15.38], [-1.71, 6.7, 15.82], [-0.3, 8.98, 16.34], [2.23, 8.08, 17.69], [-3.06, 5.56, 17.97], [-0.5, 6.14, 18.02], [1.39, 10.6, 7.32], [-1.21, 10.85, 7.88], [-0.1, 13.31, 7.8], [-4.03, 7.56, 9.3], [-2.7, 9.81, 9.78], [-0.06, 10.45, 10.08], [-0.07, 13.09, 11.38], [-4.09, 8.74, 11.78], [-4.14, 6.08, 12.08], [-0.2, 10.35, 13.5], [-5.47, 7.69, 13.83], [-2.84, 8.38, 14.14], [-4.21, 5.98, 15.48], [-0.24, 11.61, 15.82], [-5.51, 8.96, 16.26], [-2.95, 8.33, 17.66], [-1.61, 10.74, 18.11], [1.09, 11.25, 18.11], [-3.82, 10.6, 7.32], [-6.41, 10.85, 7.88], [2.3, 3.28, 7.8], [-2.62, 12.57, 9.3], [6.31, 4.8, 9.78], [-5.27, 10.45, 10.08], [2.32, 3.07, 11.38], [4.92, 3.73, 11.78], [-2.73, 11.09, 12.08], [-5.4, 10.33, 13.46], [-4.08, 12.68, 13.75], [-1.46, 13.38, 14.16], [-2.83, 11.01, 15.55], [-5.44, 11.56, 15.73], [3.28, 3.85, 16.06], [-1.48, 13.24, 17.6], [0.58, 0.58, 17.75], [-4.53, 11.47, 18.13], [5.18, 5.58, 7.32], [2.59, 5.84, 7.88], [3.7, 8.3, 7.8], [-0.23, 2.55, 9.3], [1.1, 4.8, 9.78], [3.74, 5.44, 10.08], [3.73, 8.08, 11.38], [-0.29, 3.73, 11.78], [-0.34, 1.07, 12.08], [3.61, 5.36, 13.45], [-1.71, 2.67, 13.8], [0.89, 3.28, 14.12], [-0.54, 1.01, 15.54], [3.5, 6.64, 15.84], [-1.84, 3.89, 16.29], [0.53, 3.13, 18.03], [1.95, 5.41, 17.6], [4.36, 5.51, 18.3], [-2.61, 5.45, 31.14], [-4.83, 6.84, 31.12], [1.94, 9.74, 30.96], [-5.44, 9.3, 30.84], [-3.44, 10.09, 30.49], [-3.19, 7.98, 29.98], [-1.59, 5.94, 29.01], [-4.02, 5.74, 28.99], [-5.43, 7.63, 28.65], [-4.55, 9.89, 28.51], [-2.97, 7.74, 27.62], [2.39, 9.46, 27.28], [-2.31, 5.34, 26.65], [-3.18, 9.71, 26.74], [-4.49, 6.43, 26.33], [-5.22, 8.96, 26.28], [2.3, 9.34, 24.95], [-3.23, 8.2, 24.96], [-3.04, 6.07, 24.51], [-3.68, 10.61, 24.57], [-5.08, 9.0, 23.95], [-4.89, 6.83, 23.66], [-3.2, 4.68, 22.73], [-2.3, 6.97, 22.62], [-3.73, 8.85, 22.27], [-6.22, 8.63, 22.12], [-4.57, 6.44, 21.37], [-2.59, 5.62, 20.82], [2.71, 9.04, 20.05], [-4.83, 8.4, 20.41], [-2.84, 7.59, 20.05], [-3.48, 10.06, 19.87], [-1.45, 14.22, 31.14], [3.93, 5.59, 31.12], [4.08, 3.47, 30.96], [3.32, 8.04, 30.84], [-1.3, 3.82, 30.49], [-1.04, 1.71, 29.98], [-7.05, 9.7, 29.01], [4.74, 4.48, 28.99], [3.33, 6.38, 28.65], [-2.4, 3.63, 28.51], [-0.82, 1.48, 27.62], [-3.06, 13.22, 27.28], [-1.15, 14.11, 26.65], [-1.04, 3.44, 26.74], [4.27, 5.18, 26.33], [3.54, 7.7, 26.28], [-3.14, 13.1, 24.94], [-1.09, 1.92, 24.96], [5.72, 4.82, 24.49], [-1.54, 4.32, 24.6], [3.69, 7.74, 23.96], [3.93, 5.57, 23.54], [-2.07, 13.47, 22.69], [-0.16, 0.72, 22.58], [-1.53, 2.59, 22.31], [2.57, 7.43, 22.11], [4.16, 5.17, 21.11], [-1.37, 14.46, 20.8], [-2.74, 12.74, 20.05], [4.04, 7.32, 20.46], [-0.63, 1.5, 19.93], [-1.32, 4.08, 19.86], [0.7, 7.96, 31.14], [-1.53, 9.35, 31.12], [-1.37, 7.23, 30.96], [-2.13, 11.8, 30.84], [-0.13, 12.59, 30.49], [0.12, 10.48, 29.98], [1.71, 8.45, 29.01], [-0.71, 8.24, 28.99], [-2.12, 10.14, 28.65], [-1.24, 12.4, 28.51], [0.34, 10.25, 27.62], [-0.91, 6.95, 27.28], [1.0, 7.84, 26.65], [0.13, 12.22, 26.74], [-1.19, 8.94, 26.33], [-1.91, 11.46, 26.28], [-1.02, 6.83, 24.97], [0.06, 10.71, 24.97], [0.26, 8.58, 24.54], [-0.39, 13.11, 24.57], [-1.78, 11.51, 23.93], [-1.57, 9.34, 23.62], [0.11, 7.2, 22.79], [0.98, 9.52, 22.67], [-0.44, 11.39, 22.24], [-2.92, 11.14, 22.07], [-1.29, 8.9, 21.3], [0.79, 8.18, 20.89], [-0.57, 6.53, 20.43], [-1.53, 10.87, 20.35], [0.46, 10.18, 20.2], [-0.23, 12.71, 19.88], [-4.76, 11.72, 31.14], [0.62, 3.08, 31.12], [0.78, 0.97, 30.96], [0.02, 5.54, 30.84], [2.01, 6.33, 30.49], [2.26, 4.22, 29.98], [-3.74, 12.21, 29.01], [1.44, 1.98, 28.99], [0.02, 3.87, 28.65], [0.9, 6.13, 28.51], [2.49, 3.98, 27.62], [-6.37, 10.71, 27.28], [-4.45, 11.6, 26.65], [2.27, 5.95, 26.74], [0.96, 2.67, 26.33], [0.23, 5.2, 26.28], [-6.47, 10.59, 24.95], [2.24, 4.44, 24.95], [2.42, 2.31, 24.53], [1.79, 6.84, 24.59], [0.38, 5.23, 23.99], [0.6, 3.06, 23.63], [-5.36, 10.95, 22.74], [3.13, 3.26, 22.65], [1.77, 5.16, 22.33], [-0.73, 4.83, 22.19], [0.93, 2.71, 21.28], [-4.66, 11.97, 20.9], [-6.01, 10.27, 20.18], [0.75, 4.72, 20.49], [2.58, 3.84, 19.66], [1.99, 6.5, 19.91]], "largest_force_eV_per_A": 0.025}, "run_times": ["structure search with the learned potential PET-MAD and D3 (200 atoms): 582 s on 16 vCPUs (AMD EPYC).", "r²SCAN+rVV10 relaxation of a slab in our DFT code, 3 runs (72 to 200 atoms): 137 to 1,121 s each on 16 vCPUs (Intel Xeon).", "r²SCAN+rVV10 single point of a slab in our DFT code (200 atoms): 565 s on 60 vCPUs (Intel Xeon).", "r²SCAN+rVV10 single point of a slab in our DFT code, 2 runs (72 to 128 atoms): 146 to 378 s each on 16 vCPUs (Intel Xeon)."]}